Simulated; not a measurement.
{"film": "amorphous Al₂SiO₅", "guest": "Ta", "method": "Plane-wave PAW DFT in our DFT code, at Γ, in fixed periodic cells with one added atom of the guest. Many starts were proposed by a learned potential, and r²SCAN found every structure here, with a cutoff of 330 eV, coarse grids and a held total spin. Energies are single points at those structures, with a free spin and the program's search for lower electronic states, in r²SCAN, r²SCAN+rVV10 and PBEsol at 570 eV, and in HSE06 and DD-PBE0 at 510 eV. (The cutoffs are smooth, and the program's warnings quote their upper ends, 10% higher.) Another method may prefer another site, spin or path than r²SCAN's. DD-PBE0 is PBE0 with 1/ε∞ of exact exchange, here 0.39. A full shell with a wide gap was tested for a magnetic state only in r²SCAN. There is no spin–orbit coupling, and no thermal or zero-point term. A cell's highest filled and lowest empty Kohn–Sham levels are given where they lie at the guest, shifted for its images, which can put them outside the gap.", "cells": "The film is modelled by 6 periodic cells, with no surface, which were chosen from 8 for a low energy, a wide gap and few dangling bonds. First the learned potential PET-MAD-S 1.6 quenched them from the melt at a median rate of about 70 K/ps, with springs to keep hot anions from pairing. r²SCAN, in an earlier build of our DFT code, then aged each by keeping whichever of over 100 local disturbances lowered it, and r²SCAN+rVV10 relaxed it to zero stress. This record uses 2 of them.", "check_against_measurements": "We found no measured energy of solution or charge level to check these against. Ten ions' bonds in silica, two silicate glasses and As₂Se₃ were a mean of 3.7% from those in X-ray absorption, and mostly too long, which missed our mark of 3%. The measured ions have compensating charges nearby, which these lack, and six are in a glass of another composition.", "known_errors": "Cells scatter by a median 0.14 eV, and in 10 trials another seed's first search moved the stablest energy by a mean of 0.15 eV (each about 6% of a typical one), and at worst by 0.65 eV. In cells four times as large, 9 energies at charge +1 moved by a mean of 0.02 eV (about 1%), 16 at +2 by 0.10 eV (2%), and 10 at higher charges by 0.25 eV (5%), and at worst by 0.53 eV. About a tenth of charged sites have a potential that is centred away from the guest, and can be further off. VASP's r²SCAN, at the same structures, differed from 21 energies of solution by a mean of 0.04 eV (1.5%). A search twice as hard found a site over 0.1 eV lower for 16 of 81 charges, and ended that much higher for 3. Real films have rarer and deeper sites, and other defects, than a few small cells do, and their density may differ.", "film_alone": {"atoms_in_a_cell": {"Al": 28, "O": 70, "Si": 14}, "density_g_per_cm3": 2.85, "r²SCAN_permittivity_at_Γ_as_a_median_of_three_cells": {"static": 6.53, "optical": 2.55}, "gap_at_Γ_eV": {"r²SCAN": 4.64, "r²SCAN+rVV10": 4.55, "PBEsol": 3.92, "HSE06": 5.75, "DD-PBE0": 7.94}}, "definitions": "An energy of solution is that of moving one atom from its own crystal (bcc Ta, relaxed in each semilocal method on a dense mesh), or from the vacuum, to the lowest site found in a cell. Any electrons go to or from the middle of that method's gap. A real contact sets another Fermi level, and each eV higher adds the charge × 1 eV, so a negative energy needn't mean that the metal dissolves. A charge is the whole cell's, and needn't be the guest's oxidation state. Its images are corrected by Kumagai and Oba's scheme. Charges from 0 to +3 were tried. A learned potential relaxed over 100 starts in a cell, in its voids and its bonds, and at each charge r²SCAN relaxed the lowest few and some others. In cell 1 r²SCAN also started from low sites found there for Ga, Co and Mn. In cell 2 r²SCAN also started from low sites found there for Rh, W, Cu and Ga. The guest replaces no atom, so a slow reaction with the film could end lower. A charge has values only if r²SCAN leaves no loose electron, hole or spin in the film in at least half of the cells, though the film's own bonds may take up or give a pair of electrons. A level under 0 or over the gap lies in a band. Two of the film's atoms count as bonded up to 0.33 Å over their covalent radii's sum, unless both are Si, Ge, B or P and they share two or more N, O or C neighbours. A bond is listed as broken or made only if their distance also changes by over 0.5 Å, and a metal's contacts with metals, Si or Ge aren't listed.", "stablest_charge_at_mid-gap": {"r²SCAN": "+1", "HSE06": "+3", "DD-PBE0": "+3"}, "its_mean_energy_of_solution_eV": {"from_the_free_atom": {"r²SCAN": -6.04, "r²SCAN+rVV10": -6.68, "PBEsol": -7.26, "HSE06": -6.13, "DD-PBE0": -6.52}}, "references'_moments_μB": {"the_free_atom": 3.0}, "mean_charge_levels_over_the_valence_edge_eV": {"r²SCAN": {"+3/+1": 2.24, "+1/0": 3.43}, "r²SCAN+rVV10": {"+3/+1": 2.21, "+1/0": 3.42}, "PBEsol": {"+3/+1": 1.88, "+1/0": 3.24}, "HSE06": {"+3/+1": 3.13, "+1/0": 4.26}, "DD-PBE0": {"+3/+2": 4.5, "+2/+1": 4.55, "+1/0": 5.51}}, "methods_agree_on": {"the_stablest_charge": false, "the_sign_from_its_crystal": true, "the_sign_from_the_free_atom": true}, "by_charge": {"0": {"mean_from_its_crystal_eV": {"r²SCAN": 2.98, "r²SCAN+rVV10": 2.78, "PBEsol": 2.95}, "mean_from_the_free_atom_eV": {"r²SCAN": -4.93, "r²SCAN+rVV10": -5.53, "PBEsol": -5.99, "HSE06": -4.24, "DD-PBE0": -3.86}, "r²SCAN_lowest_sites": {"cell 1": {"film's_bonds_changed": {"broken": {"Al–O": 15, "Si–O": 3}, "made": {"Al–O": 12, "Si–O": 2}}, "guest's_Bader_charge_e": 1.76, "cell's_moment_μB": 1.0, "guest's_Hirshfeld_moment_μB": 0.79, "highest_filled_level": {"over_the_film's_valence_edge_eV": 3.09, "share_on_the_guest": 0.66}, "lowest_empty_level": {"over_the_film's_valence_edge_eV": 4.61, "share_on_the_guest": 0.51}}, "cell 2": {"from_its_crystal_eV": 3.52, "film's_bonds_changed": {"broken": {"Al–O": 4, "Si–O": 1}, "made": {"Al–O": 6}}, "guest's_Bader_charge_e": 1.4, "cell's_moment_μB": 3.0, "guest's_Hirshfeld_moment_μB": 2.17, "highest_filled_level": {"over_the_film's_valence_edge_eV": 3.74, "share_on_the_guest": 0.62}}}}, "+1": {"mean_from_the_free_atom_eV": {"r²SCAN": -6.04, "r²SCAN+rVV10": -6.68, "PBEsol": -7.26, "HSE06": -5.62, "DD-PBE0": -5.4}, "r²SCAN_lowest_sites": {"cell 1": {"charge_correction_in_that_eV": 0.36, "film's_bonds_changed": {"broken": {"Al–O": 15, "Si–O": 3}, "made": {"Al–O": 12, "Si–O": 2}}, "neighbours_Å": "O 1.85, O 1.90, O 2.00, O 2.09, Al 2.93", "guest's_Bader_charge_e": 2.22, "cell's_moment_μB": 0, "highest_filled_level": {"over_the_film's_valence_edge_eV": 1.04, "share_on_the_guest": 0.32}, "lowest_empty_level": {"over_the_film's_valence_edge_eV": 3.33, "share_on_the_guest": 0.64}, "atoms_within_3.6_Å_of_the_guest_xyz": "O -1.14 -0.70 1.28; O -0.95 -0.04 -1.65; O 1.90 -0.28 0.57; O 0.81 1.79 0.72; Al 0.99 -2.72 -0.51; Al 2.73 1.37 0.30; Si -0.24 -0.42 -3.07; O 1.27 0.24 -2.93; Si -1.09 -0.74 2.94; O -2.10 2.40 -0.67; O -0.45 0.82 3.25; O 0.16 2.60 -2.17; O 1.46 -2.80 1.24; Al 2.65 -1.47 1.74"}, "cell 2": {"from_its_crystal_eV": 2.2, "charge_correction_in_that_eV": 0.33, "film's_bonds_changed": {"broken": {"Al–O": 4, "Si–O": 1}, "made": {"Al–O": 7}}, "neighbours_Å": "O 1.97, O 2.10, O 2.22, O 2.42, Si 2.61", "guest's_Bader_charge_e": 1.82, "cell's_moment_μB": 2.0, "guest's_Hirshfeld_moment_μB": 1.57, "highest_filled_level": {"over_the_film's_valence_edge_eV": 2.09, "share_on_the_guest": 0.7}, "lowest_empty_level": {"over_the_film's_valence_edge_eV": 3.55, "share_on_the_guest": 0.63}}}}, "+3": {"mean_from_its_crystal_eV": {"r²SCAN+rVV10": 1.76, "PBEsol": 1.83}, "mean_from_the_free_atom_eV": {"r²SCAN": -5.88, "r²SCAN+rVV10": -6.55, "PBEsol": -7.1, "HSE06": -6.13, "DD-PBE0": -6.52}, "r²SCAN_lowest_sites": {"cell 1": {"charge_correction_in_that_eV": 2.23, "film's_bonds_changed": {"broken": {"Al–O": 16, "Si–O": 3}, "made": {"Al–O": 13, "Si–O": 2}}, "neighbours_Å": "O 1.84, O 1.87, O 1.93, O 1.95, O 2.43, O 2.49", "guest's_Bader_charge_e": 3.04, "cell's_moment_μB": 0, "lowest_empty_level": {"over_the_film's_valence_edge_eV": 2.22, "share_on_the_guest": 0.62}}, "cell 2": {"from_its_crystal_eV": 2.15, "charge_correction_in_that_eV": 2.33, "film's_bonds_changed": {"broken": {"Al–O": 5}, "made": {"Al–O": 2}}, "neighbours_Å": "O 1.89, O 1.95, O 1.95, O 2.12, Al 2.74, O 2.94", "guest's_Bader_charge_e": 1.94, "cell's_moment_μB": 0, "highest_filled_level": {"over_the_film's_valence_edge_eV": -0.83, "share_on_the_guest": 0.4}, "lowest_empty_level": {"over_the_film's_valence_edge_eV": 2.13, "share_on_the_guest": 0.65}}}}}, "doubts": ["The cells are too small for a higher charge, which may be stabler.", "Some of these results are doubtful; see the notes after them."], "notes_on_the_results": {"doubts": ["At charge +2, the cells' sites rank quite differently in DD-PBE0 than in r²SCAN, so the mean there is probably too high, and its levels unsure."]}, "run_times": ["the guest's starting places, by geometry alone, 2 runs: 12 to 13 s each on 4 vCPUs (AMD EPYC 9755).", "relaxations with a learned potential, and not DFT, 16 runs (113 atoms): 6 to 29 s each on one shared H100.", "relaxations at each charge, in r²SCAN at the searches' cutoff, in our DFT code, 2 runs (113 atoms): 199 to 257 s each on one H100.", "relaxations at each charge, in r²SCAN at the searches' cutoff, in our DFT code, 10 runs (113 atoms): 365 to 2,213 s each on 4 vCPUs (AMD EPYC 9755).", "single points in r²SCAN, then r²SCAN+rVV10, then PBEsol, with the search for lower states, in our DFT code, 10 runs (112 to 113 atoms): 40 to 459 s each on 8 vCPUs (AMD EPYC, AMD EPYC 9755).", "single points in HSE06, then DD-PBE0, with the search for lower states, in our DFT code, 2 runs (112 atoms): 13 to 15 s each on one H200.", "relaxations of the film with the guest taken out, in r²SCAN at the searches' cutoff, in our DFT code, 4 runs (112 atoms): 324 to 1,872 s each on 4 vCPUs (AMD EPYC 9755).", "single points in r²SCAN, with the search for lower states, in our DFT code, 4 runs (112 atoms): 44 to 237 s each on 8 vCPUs (AMD EPYC 9755).", "single points in HSE06, then DD-PBE0, with the search for lower states, in our DFT code, 7 runs (113 atoms): 31 to 49 s each on one H100.", "single points in HSE06, then DD-PBE0, with the search for lower states, in our DFT code (113 atoms): 1,050 s on 16 vCPUs (AMD EPYC 9755).", "the free atom in r²SCAN, in our DFT code (1 atoms): 185 s on 8 vCPUs (Intel Xeon).", "the free atom in r²SCAN+rVV10, in our DFT code (1 atoms): 312 s on 8 vCPUs (Intel Xeon).", "the free atom in PBEsol, in our DFT code (1 atoms): 91 s on 8 vCPUs (AMD EPYC).", "the free atom in HSE06, in our DFT code (1 atoms): 146 s on 8 vCPUs (AMD EPYC).", "the free atom in DD-PBE0, in our DFT code (1 atoms): 407 s on 8 vCPUs (AMD EPYC 9755).", "the guest's own crystal, relaxed in r²SCAN, in our DFT code (1 atoms): 25 s on 8 vCPUs (Intel Xeon).", "the guest's own crystal, relaxed in r²SCAN+rVV10, in our DFT code (1 atoms): 25 s on 8 vCPUs (Intel Xeon).", "the guest's own crystal, relaxed in PBEsol, in our DFT code (1 atoms): 19 s on 8 vCPUs (AMD EPYC)."]}